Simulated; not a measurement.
{"formula": "RbCaMn2Cl8", "space_group": "P-3", "property": "band gap", "method": {"name": "HSE06, without phonons or spin–orbit coupling", "program": "dft", "known_error": "In our tests HSE06 and r²SCAN disagreed on which magnets are half-metals, as on Co₂MnSi and Co₂FeSi, and we have no test of one spin's gap against measurement."}, "notes": ["HSE06 exaggerates a metal's splitting of the spins, and can make a half-metal of one that really has no such gap, or no moments.", "The calculation keeps the crystal's symmetry, so it could miss a gap that needs orbitals or charges to order, or atoms to pair.", "The remaining notes are on the crystal's structure and ground state.", "r²SCAN+U+rVV10 can choose the wrong magnetic order, or give one to a crystal that really has none."], "caution": "The crystal's structure or ground state is in some doubt; see the notes after the results.", "values": {"band_gap_eV": 0.0, "gap_of_one_spin_eV": 6.09, "sizes_of_the_largest_moments_within_atomic_spheres_μB": {"Mn": 4.04}}, "structure": {"cell": {"a": 6.494, "c": 9.031}, "sites": [["Rb", "1a", 0, 0, 0], ["Ca", "1b", 0, 0, 0.5], ["Mn", "2d", "1/3", "2/3", 0.2541], ["Cl", "2d", "1/3", "2/3", 0.0048], ["Cl", "6g", -0.0167, 0.3232, 0.3179]], "relaxed_in": "r²SCAN+U+rVV10 (U = 1.7 eV on Mn)", "starting_structure": "a calculated one from the Alexandria database"}, "ground_state": {"method": "r²SCAN+U+rVV10", "program": "dft", "energy_above_hull_meV_per_atom": 128, "band_gap_eV": 0.0, "magnetic_order": "ferromagnetic", "kind_of_order_is_decided_in_this_method": false}, "notes_on_the_results": {"notes": ["It is a half-metal in HSE06: the minority spin has a gap of 6.09 eV, with the Fermi level about 1.4 eV above the gap's lower edge.", "In r²SCAN+U+rVV10 it is a half-metal too.", "The remaining notes are on the crystal's structure and ground state.", "The search of magnetic orders also led to another form, with space group P-1 and 26.70 Å³ per atom, which is 35 meV per atom lower, and which the energy above the hull doesn't count.", "The magnetic order is undecided, since the lowest states are too close to rank with confidence.", "The Mn ions lie on a symmetry axis and, by a rough count from the net moment, may have their d level partly filled. Uniform strains that split it led to no clearly lower state, but no run started from a Jahn–Teller distortion that alternates from ion to ion. So r²SCAN+U+rVV10 could have missed a gap that needs such a distortion, or an order of the orbitals or charges.", "The ground state's Fermi level lies about 0.2 eV below a gap of about 4.0 eV, with 1 hole between them for every 12 atoms.", "The crystal comes out as a metal with its U, which suits insulators: a U favours moments, and an order of charges or orbitals that would open a gap can be missed."]}, "run_times": {"this_property": ["HSE06 single point with band energies (12 atoms, 48 k-points, bands at 8 k-points, spin-polarised): 81 s on 16 vCPUs (Intel Xeon).", "HSE06 single point with band energies (12 atoms, 48 k-points, bands at 8 k-points, spin-polarised): 97 s on 32 vCPUs (Intel Xeon).", "PBEsol+U single point, 2 runs (12 atoms, 9 k-points, spin-polarised): 7 to 8 s each on 4 vCPUs (Intel Xeon).", "PBEsol+U search for the lowest filling of the orbitals (12 atoms, 9 k-points, spin-polarised, light settings): 7 s on 4 vCPUs (Intel Xeon).", "Together these used 75 vCPU-minutes."]}}